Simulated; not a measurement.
{"formula": "Ba2Te3", "space_group": "P-1", "property": "spin–orbit splittings at the band edges", "method": {"name": "r²SCAN with spin–orbit coupling", "program": "dft", "known_error": "In our tests on 11 semiconductors with no atom heavier than tellurium, r²SCAN's split-off energies were typically 5% under the measured ones (in Carrier and Wei, arXiv:cond-mat/0403409), while its gaps are usually too narrow, and its spin splittings have had only one test against measurement (Sakano et al., arXiv:1205.3005)."}, "notes": ["The bands, and so the gap, were made self-consistent with spin–orbit coupling, with no atom moved.", "The crystal has an inversion, which with time reversal keeps every level twofold, so no band's spins are split.", "Coordinates of k are in the reciprocal axes of the conventional cell.", "The remaining notes are on the crystal's structure and ground state.", "Without spin–orbit coupling, a narrow gap in r²SCAN+rVV10 of a compound of Sb, Te, Hg or Tl can be too wide as well as too narrow."], "values": {"r²SCAN_gap_without_the_coupling_eV": 1.08, "r²SCAN_gap_with_the_coupling_eV": 1.05, "valence_top_at": "near k = (0.47, 0.01, 0.06)", "conduction_bottom_at": "zone-boundary point k = (0.5, 0, 0)", "valence_spin_splitting_meV": 0, "valence_spin_splitting_coefficient_α_eV_Å": 0, "conduction_spin_splitting_meV": 0, "conduction_spin_splitting_coefficient_α_eV_Å": 0}, "structure": {"cell": {"a": 5.289, "b": 5.881, "c": 7.133, "alpha": 84.03, "beta": 78.66, "gamma": 73.53}, "sites": [["Ba", "2i", 0.3325, 0.2874, 0.2334], ["Te", "1a", 0, 0, 0], ["Te", "2i", 0.3014, 0.3077, 0.7226]], "relaxed_in": "r²SCAN+rVV10", "starting_structure": "a calculated one from the Alexandria database"}, "ground_state": {"method": "r²SCAN+rVV10", "program": "dft", "energy_above_hull_meV_per_atom": 72, "magnetic_order": "none"}, "notes_on_the_results": {"notes": ["Without the coupling, neither edge is a threefold level that lies clear of the other bands, so no split-off energy is given."]}, "run_times": {"this_property": ["r²SCAN single point, 2 runs (5 atoms): 8 s (60 k-points) and 19 s (210 k-points) on 4 vCPUs (AMD EPYC).", "r²SCAN single point with band energies, 3 runs (5 atoms, 60 k-points): from 9 s (bands at 30 k-points) to 18 s (bands at 186 k-points) on 4 vCPUs (AMD EPYC), summing to 43 s.", "r²SCAN+SOC single point with band energies (5 atoms, 60 k-points, with a search for the band edges over many further k-points): 13 s on 16 vCPUs (AMD EPYC).", "Together these used 8.1 vCPU-minutes."]}}